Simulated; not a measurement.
{"series": "Se in place of the X (X is the site's own atom), at the dangling bond that H167 leaves in a stack of Al₂O₃ on Al₀.₂₅Ga₀.₇₅N(0001), and in stacks of the same bonding, by the channel's share of Al", "what_changes": "the channel's share of Al", "about": "These values are gathered from the members' own records, and the series may have further members that aren't given here. A pair of members is compared in the methods that have both. The methods disagree on it if two put it in opposite orders, each by more than any stated margin, and it's otherwise too close to tell if one is within that margin. Signs are counted likewise. A percentage is null where the mean size is within the margin. Agreement between methods doesn't show that they're right.", "quantities": [{"quantity": "the energy that passivation takes up, in eV, with atoms exchanged with their elements and the Fermi level at mid-gap in the material that each member names", "methods_and_checks": [{"for": ["0%: a dangling bond on N, backed by three Ga, with GaN"], "about": "Plane-wave PAW DFT, with waves that fade out about a cutoff of 510 eV and end at 561, the one k-point (¼, ¼, ¼) and 0.01 eV of Gaussian smearing. The meta-GGA r²SCAN and the screened hybrid HSE06 each relaxed all the atoms, at a fixed lattice. The learned potential PET-MAD proposed the forms. Each defect is in its lowest held charge, and a group such as OH is whole unless a note says otherwise. A layer's band edges are calculated apart, in the same functional on a k-mesh, and lined up by the potential at its inner atoms. They are the bulk material's, and lack a thin layer's confinement, though a monolayer's are those of the lone sheet. A crystal's have r²SCAN's shift from spin–orbit coupling, which nothing else has, and a glass's lie in the tails of its bands. Against 10 measured activation energies of H₂'s reaction with dangling bonds and of the H's loss, with zero-point terms, HSE06 was 0.35 eV off on average (16% of their size). That missed our marks, but beat predicting no change between like cases. The others' mean misses were: HISS 0.36 eV (17%), r²SCAN 0.39 eV (18%). At the Si and Ge of a channel, its barriers counted from H₂ in the gas were on average 0.33 eV too low (21%), and its energies to free an H atom 0.48 eV too high (18%). Some of the measured barriers count from H₂ dissolved in the oxide, which could move that first error by 0.1 eV (6%) either way. Those are all in Si, SiGe, SiC or SiO₂, and no other material's, passivant's or step's energy was checked. r²SCAN's anharmonic X–H stretches were on average 2.6% from 12 measured ones, some of them on free surfaces. That failed our check, as it did no better between like cases than predicting no change. Against 10 measured levels of dangling bonds at Si and SiC under SiO₂, HSE06 was 0.58 eV off on average (28% of the gap). That failed our check, as it did no better between like cases than predicting no change. On Si its +1/0 levels were on average 0.31 eV too low (28%), and its 0/−1 levels 0.13 eV too high (12%). On SiC those of a C adatom over a second-layer C, which may not be the measured centre, were 2.01 eV too high (62%). On the hollow site, which was tried afterwards, its +1/0 level was 0.43 eV too low (13%), and its 0/−1 level 0.92 eV too high (28%). Against 46 measured levels of main-group defects in bulk crystals, placed in the middle of such stacks' channels, HSE06 gave a value for 43, and was 0.13 eV off on average (7% of the gap). That missed our marks, but beat predicting no change between like cases. Against 24 measured levels of transition metals placed likewise, HSE06 was 0.18 eV off on average (13% of the gap). That passed our check. Against 9 measured levels in insulators, which are less surely assigned, HSE06 gave a value for 7, and was 0.54 eV off on average (8% of the insulator's calculated gap), mostly too low. That missed our marks, but beat predicting no change between like cases. Against 36 measured valence offsets at insulators, HSE06 was 0.73 eV off on average (36% of their size), mostly too low. That missed our marks, but beat predicting no change between like cases. HSE06's isotropic hyperfine couplings were a median of 22% from 9 measured ones. That missed our marks, but beat predicting no change between like cases. For Al₂O₃ on GaN(0001), the HSE06 barrier for holes from GaN into amorphous Al₂O₃, at its (0001) face, is 0.65 eV (60%) under the median of 5 laboratories' measurements, which span 1.4 eV. For Al₂O₃ on GaN(0001), the HSE06 barrier for holes from GaN into amorphous Al₂O₃, at its (000-1) face, is 0.56 eV (28%) under one laboratory's measurement. For Al₂O₃ on GaN(0001), the HSE06 barrier for electrons from GaN into amorphous Al₂O₃, at its (0001) face, is 0.40 eV (18%) under one laboratory's measurement. On Al₂O₃ on GaN(0001): The disorder of so small a cell leaves a built-in field of about 0.9 V/nm in the film, in HSE06, which shifts its levels with depth. The Al₂O₃ has partly ordered, following the crystal, with its O in five planes, so it is no true glass, though its band edges are taken as the glass's."}, {"for": ["25%: a dangling bond on N, backed by two Ga and one Al, with Al₀.₂₅Ga₀.₇₅N"], "about": "Plane-wave PAW DFT, with waves that fade out about a cutoff of 510 eV and end at 561, the one k-point (¼, ¼, ¼) and 0.01 eV of Gaussian smearing. The meta-GGA r²SCAN and the screened hybrid HSE06 each relaxed all the atoms, at a fixed lattice. The learned potential PET-MAD proposed the forms. Each defect is in its lowest held charge, and a group such as OH is whole unless a note says otherwise. A layer's band edges are calculated apart, in the same functional on a k-mesh, and lined up by the potential at its inner atoms. They are the bulk material's, and lack a thin layer's confinement, though a monolayer's are those of the lone sheet. A crystal's have r²SCAN's shift from spin–orbit coupling, which nothing else has, and a glass's lie in the tails of its bands. Against 10 measured activation energies of H₂'s reaction with dangling bonds and of the H's loss, with zero-point terms, HSE06 was 0.35 eV off on average (16% of their size). That missed our marks, but beat predicting no change between like cases. The others' mean misses were: HISS 0.36 eV (17%), r²SCAN 0.39 eV (18%). At the Si and Ge of a channel, its barriers counted from H₂ in the gas were on average 0.33 eV too low (21%), and its energies to free an H atom 0.48 eV too high (18%). Some of the measured barriers count from H₂ dissolved in the oxide, which could move that first error by 0.1 eV (6%) either way. Those are all in Si, SiGe, SiC or SiO₂, and no other material's, passivant's or step's energy was checked. r²SCAN's anharmonic X–H stretches were on average 2.6% from 12 measured ones, some of them on free surfaces. That failed our check, as it did no better between like cases than predicting no change. Against 10 measured levels of dangling bonds at Si and SiC under SiO₂, HSE06 was 0.58 eV off on average (28% of the gap). That failed our check, as it did no better between like cases than predicting no change. On Si its +1/0 levels were on average 0.31 eV too low (28%), and its 0/−1 levels 0.13 eV too high (12%). On SiC those of a C adatom over a second-layer C, which may not be the measured centre, were 2.01 eV too high (62%). On the hollow site, which was tried afterwards, its +1/0 level was 0.43 eV too low (13%), and its 0/−1 level 0.92 eV too high (28%). Against 46 measured levels of main-group defects in bulk crystals, placed in the middle of such stacks' channels, HSE06 gave a value for 43, and was 0.13 eV off on average (7% of the gap). That missed our marks, but beat predicting no change between like cases. Against 24 measured levels of transition metals placed likewise, HSE06 was 0.18 eV off on average (13% of the gap). That passed our check. Against 9 measured levels in insulators, which are less surely assigned, HSE06 gave a value for 7, and was 0.54 eV off on average (8% of the insulator's calculated gap), mostly too low. That missed our marks, but beat predicting no change between like cases. Against 36 measured valence offsets at insulators, HSE06 was 0.73 eV off on average (36% of their size), mostly too low. That missed our marks, but beat predicting no change between like cases. HSE06's isotropic hyperfine couplings were a median of 22% from 9 measured ones. That missed our marks, but beat predicting no change between like cases. For Al₂O₃ on Al₀.₂₅Ga₀.₇₅N(0001), the HSE06 barrier for holes from Al₀.₂₅Ga₀.₇₅N into amorphous Al₂O₃, at its (0001) face, is 0.77 eV (77%) under the median of 2 laboratories' measurements. For Al₂O₃ on Al₀.₂₅Ga₀.₇₅N(0001), the HSE06 barrier for electrons from Al₀.₂₅Ga₀.₇₅N into amorphous Al₂O₃, at its (0001) face, is 0.64 eV (30%) under one laboratory's measurement. On Al₂O₃ on Al₀.₂₅Ga₀.₇₅N(0001): The disorder of so small a cell leaves a built-in field of about 0.6 V/nm in the film, in HSE06, which shifts its levels with depth. The Al₂O₃ has partly ordered, following the crystal, with its O in five planes, so it is no true glass, though its band edges are taken as the glass's."}], "members": [{"member": "0%: a dangling bond on N, backed by three Ga, with GaN", "note": "At mid-gap HSE06 has the charge −1 when bare, and 0 with the passivant.", "HSE06": -1.07, "HISS": -1.15, "r²SCAN": -0.76}, {"member": "25%: a dangling bond on N, backed by two Ga and one Al, with Al₀.₂₅Ga₀.₇₅N", "note": "At mid-gap HSE06 has the charge −1 when bare, and 0 with the passivant.", "HSE06": -0.83, "HISS": -0.9, "r²SCAN": -0.49}], "agreement": {"margin": 0.05, "all methods": {"on_each_member's_sign": {"agree": 2, "disagree": 0}, "on_each_pair's_order": {"agree": 1, "disagree": 0}}, "HISS against HSE06": {"on_each_member's_sign": {"agree": 2, "disagree": 0}, "on_each_pair's_order": {"agree": 1, "disagree": 0}, "mean_difference": -0.075, "mean_absolute_difference_as_percent_of_the_mean_size": 7.9, "mean_absolute_difference_in_changes_between_members_as_percent_of_their_mean_size": 4.2}, "r²SCAN against HSE06": {"on_each_member's_sign": {"agree": 2, "disagree": 0}, "on_each_pair's_order": {"agree": 1, "disagree": 0}, "mean_difference": 0.325, "mean_absolute_difference_as_percent_of_the_mean_size": 34.2, "mean_absolute_difference_in_changes_between_members_as_percent_of_their_mean_size": 12.5}}}]}